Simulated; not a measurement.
{"fragment": "CH3Br", "formula": "CH3Br", "face": "tetragonal MoSi₂(110)", "about": "Part of a network of reactions for the thermal atomic layer deposition of MoSi2 on itself. The slab was cut from the crystal at rev-vdW-DF2's lattice (a = 3.215, c = 7.867 Å), and is 6.8 Å thick, with its lowest 50% of atoms held and Mo and Si outermost. In rev-vdW-DF2 its surface energy is 8% above that of the lowest face that was tried, (112), at chemical potentials midway between those of the film's equilibria with its two neighbouring solids. In rev-vdW-DF2's tests of this slab with Cl, CO and an adatom, a finer k-mesh than the energies' moved an energy of adsorption by up to 0.005 eV (0.2%), a wider cell (where the site was the same) by 0.007 eV (0.3%), and more held layers by 0.04 eV (2.1%), where the percentages are of those energies' mean size. The film is taken to be this form of the crystal, though it may grow in another, or be amorphous.", "method": "Plane-wave PAW DFT. rev-vdW-DF2 made the structures and vibrations, from starts that learned potentials proposed, and r²SCAN+rVV10, optB88-vdW and RPBE are single points on those structures. optB88-vdW is close kin to rev-vdW-DF2, so their agreement shows little, and RPBE has no dispersion, so it binds large fragments too weakly. A star marks what is adsorbed. Each fragment is alone in its cell on a clean face, where a film that grows is crowded and rough. Energies are electronic, with no zero-point energy unless they say so. The slab is Mo28Si56, with its lowest 42 atoms held, in a cell of 1.25 nm² by 25 Å, with a dipole correction. Its k-mesh is 2×2 shifted for structures and 3×3 for energies, which are extrapolated from a Gaussian smearing of 0.2 eV. Each energy had a search for lower electronic states. rev-vdW-DF2's also tested for a magnet, and the other methods have spin only where it found one. Free molecules and solids were relaxed in rev-vdW-DF2 too, in cells and meshes of their own, and each method has one cutoff for them and the slab. Atoms count as bonded within 1.22 times the sum of their covalent radii plus 0.1 Å, and hollows of different stacking aren't told apart. Wavenumbers are with the slab held still, so by the reduced mass the stretch of a bond to one of its atoms is too low, by up to about half where that atom is much the lighter.", "search": "The learned potential PET-MAD relaxed 40 starts, which were made by docking it at random sites. It then tried 16 changes to the lowest. Another learned potential relaxed 96 more starts. DFT relaxed 4 of the proposed structures.", "known_errors": ["Against 9 binding energies of H, O and small molecules on Ru, Rh and Ir, derived from measurements, the mean absolute error was 0.33 eV (29% of the mean size) in rev-vdW-DF2, 0.49 (43%) in r²SCAN+rVV10, 0.33 (29%) in optB88-vdW and 0.29 (25%) in RPBE. In rev-vdW-DF2, all of them were too strong. RPBE's error is mostly that of NH₃ and two alkanes, which it binds too weakly or not at all. In rev-vdW-DF2, 7 differences between them of over 0.2 eV (0.61 on average) were 25% off, and 100% had the right sign. So rev-vdW-DF2 missed our pass mark (0.2 eV and 25%, with differences under 50% off and 85% right in sign). Trends between faces are barely tested. No measured case had a halogen, a precursor or a large ligand, or was on Mo or a compound.", "A random 75 early fragments were searched again, about three times as hard and from another seed. In rev-vdW-DF2 that found a state over 0.1 eV lower (3% of a mean formation energy) in 6 of them, by at most 0.8 eV. The larger ones among them had had about 50 to 65 starts on PET-MAD, where later ones have 112."], "adsorption_energy_eV": {"reaction": "CH3Br(g) → CH3Br*", "rev-vdW-DF2": -0.84, "r²SCAN+rVV10": -0.88, "optB88-vdW": -0.86, "RPBE": -0.2, "range": "0.68 eV, 98% of their mean size (0.04 eV without RPBE)", "signs": "agree"}, "formation_energy_eV": {"reaction": "CH4(g) + HBr(g) → CH3Br* + H2(g)", "rev-vdW-DF2": -0.08, "r²SCAN+rVV10": -0.03, "optB88-vdW": -0.13, "RPBE": 0.64, "range": "0.77 eV, 350% of their mean size (0.10 eV without RPBE)", "signs": "differ, but only by RPBE's"}, "desorption": {"about": "Whole, by detailed balance with an ideal gas, assuming that every collision sticks with no barrier, on 15 sites a nm². It may react sooner. The adsorbate's atoms vibrate harmonically on a rigid slab, with imaginary modes and those under 50 cm⁻¹ raised to that, which understates the entropy of what is loosely bound.", "°C": [200, 300, 400], "rev-vdW-DF2_zero_point_change_on_adsorbing_eV": 0.02, "free_energy_of_adsorption_at_10_Pa_eV": {"rev-vdW-DF2": [0.28, 0.5, 0.72], "r²SCAN+rVV10": [0.25, 0.47, 0.68], "optB88-vdW": [0.26, 0.48, 0.7]}, "log10_rate_constant_per_s": {"rev-vdW-DF2": [6.9, 8.3, 9.2], "r²SCAN+rVV10": [6.5, 8.0, 8.9], "optB88-vdW": [6.7, 8.1, 9.1], "range": [0.4, 0.3, 0.3]}, "unbound_at_this_structure_or_too_weakly_bound_for_a_rate_in": ["RPBE"]}, "in_rev-vdW-DF2": {"bonded": "Br to 1 Mo", "bonds_to_the_slab_Å": {"Br5–Mo(s)": [2.72]}, "own_bonds_Å": {"C1–H2": 1.09, "C1–H3": 1.09, "C1–H4": 1.09, "C1–Br5": 1.99}, "bader_charge_e": 0.0, "bader_charges_e": {"C1": -0.03, "H2": 0.05, "H3": 0.06, "H4": 0.06, "Br5": -0.14}, "work_function_eV": {"clean": 4.45, "with_it": 3.91}, "d_band_centre_of_the_bonded_atoms_when_clean_eV": -0.11, "largest_move_of_a_slab_atom_Å": 0.05, "wavenumbers_cm-1": "37 40 56 110 124 150 518 913 915 1252 1401 1409 2978 3093 3102", "structure_Å": "C1 0.00 0.00 3.50; H2 0.10 0.15 4.58; H3 0.52 -0.90 3.15; H4 -1.04 0.02 3.17; Br5 0.90 1.55 2.65; Mo(s) 0.83 1.34 -0.06"}, "run_times": ["a search for a fragment's poses with the learned potential PET-MAD (89 atoms): 115 s on 16 vCPUs (Intel Xeon).", "relaxations with a learned potential, and not DFT (89 atoms): 12 s on one shared H100.", "rev-vdW-DF2 relaxation of a slab, 5 runs (84 to 89 atoms): 23 to 282 s each on 16 vCPUs (AMD EPYC, Intel Xeon).", "rev-vdW-DF2 single point on a slab, with a search for lower electronic states, 3 runs (84 to 89 atoms): 23 to 471 s each on 16 vCPUs (AMD EPYC, Intel Xeon).", "r²SCAN+rVV10 single point on a slab, with a search for lower electronic states, 2 runs (84 to 89 atoms): 89 to 165 s each on 16 vCPUs (AMD EPYC).", "optB88-vdW single point on a slab, with a search for lower electronic states, 2 runs (84 to 89 atoms): 34 to 106 s each on 16 vCPUs (AMD EPYC, Intel Xeon).", "RPBE single point on a slab, with a search for lower electronic states, 2 runs (84 to 89 atoms): 37 to 38 s each on 16 vCPUs (AMD EPYC).", "rev-vdW-DF2 force constants of an adsorbate by finite differences in the DFT code (89 atoms): 1,589 s on 16 vCPUs (Intel Xeon)."]}